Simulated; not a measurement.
{"formula": "Na3Mg2P5O16", "space_group": "P2/c", "property": "electric field gradients and quadrupole couplings", "method": {"name": "r²SCAN", "program": "dft", "known_error": "In our tests on 74 crystals, 83 quadrupole couplings of various elements lay typically 10% from the measured ones, and within 25% four times in five, though small ones can be far off."}, "notes": ["The gradients are for atoms at rest. Vzz is the tensor's principal value of largest size. A coupling is the size of eQVzz/h, for the isotope's tabulated quadrupole moment Q (Stone, IAEA, INDC(NDS)-0833, 2021). A site's number counts its element's sites in the structure's order.", "The remaining notes are on the crystal's structure and ground state.", "The gap in r²SCAN is typically 20 to 30% too narrow, by our tests."], "caution": "Some of these results are doubtful; see the notes after them.", "structure": {"cell": {"a": 5.174, "b": 6.85, "c": 18.6, "beta": 90.11}, "sites": [["Na", "2e", 0, 0.0315, 0.25], ["Na", "4g", 0.248, 0.3543, 0.4677], ["Mg", "4g", 0.2304, 0.1779, 0.9085], ["P", "2f", 0.5, 0.7425, 0.25], ["P", "4g", 0.257, 0.4739, 0.63], ["P", "4g", 0.2735, 0.1214, 0.083], ["O", "4g", 0.016, 0.432, 0.891], ["O", "4g", 0.1004, 0.0254, 0.6197], ["O", "4g", 0.1573, 0.2165, 0.0165], ["O", "4g", 0.2884, 0.2993, 0.1438], ["O", "4g", 0.3059, 0.4022, 0.7103], ["O", "4g", 0.3386, 0.1465, 0.8019], ["O", "4g", 0.4478, 0.064, 0.4268], ["O", "4g", 0.4629, 0.3971, 0.5806]], "relaxed_in": "r²SCAN", "starting_structure": "a measured one from the Crystallography Open Database"}, "values": {"sites": {"Na1": {"Vzz_1e21_V_per_m2": -1.09, "asymmetry": 0.95, "Vzz_axis": "at 43° to its shortest bond (to O)", "isotope": "23Na", "quadrupole_coupling_size_MHz": 2.75, "highest_NQR_line_MHz": 1.57}, "Na2": {"Vzz_1e21_V_per_m2": 0.87, "asymmetry": 0.25, "Vzz_axis": "at 75° to its shortest bond (to O)", "isotope": "23Na", "quadrupole_coupling_size_MHz": 2.18, "highest_NQR_line_MHz": 1.1}, "Mg": {"Vzz_1e21_V_per_m2": 0.85, "asymmetry": 0.54, "isotope": "25Mg", "quadrupole_coupling_size_MHz": 4.08, "highest_NQR_line_MHz": 1.16}, "P1": {"Vzz_1e21_V_per_m2": -7.74, "asymmetry": 0.42}, "P2": {"Vzz_1e21_V_per_m2": -6.22, "asymmetry": 0.68}, "P3": {"Vzz_1e21_V_per_m2": 7.83, "asymmetry": 0.16}, "O1": {"Vzz_1e21_V_per_m2": 8.46, "asymmetry": 0.19, "isotope": "17O", "quadrupole_coupling_size_MHz": 5.24, "highest_NQR_line_MHz": 1.56}, "O2": {"Vzz_1e21_V_per_m2": 8.51, "asymmetry": 0.24, "isotope": "17O", "quadrupole_coupling_size_MHz": 5.27, "highest_NQR_line_MHz": 1.56}, "O3": {"Vzz_1e21_V_per_m2": 8.63, "asymmetry": 0.18, "isotope": "17O", "quadrupole_coupling_size_MHz": 5.34, "highest_NQR_line_MHz": 1.59}, "O4": {"Vzz_1e21_V_per_m2": 12.4, "asymmetry": 0.57, "isotope": "17O", "quadrupole_coupling_size_MHz": 7.68, "highest_NQR_line_MHz": 2.18}, "O5": {"Vzz_1e21_V_per_m2": 13.7, "asymmetry": 0.32, "isotope": "17O", "quadrupole_coupling_size_MHz": 8.46, "highest_NQR_line_MHz": 2.49}, "O6": {"Vzz_1e21_V_per_m2": 8.24, "asymmetry": 0.32, "isotope": "17O", "quadrupole_coupling_size_MHz": 5.1, "highest_NQR_line_MHz": 1.5}, "O7": {"Vzz_1e21_V_per_m2": 8.89, "asymmetry": 0.36, "isotope": "17O", "quadrupole_coupling_size_MHz": 5.5, "highest_NQR_line_MHz": 1.61}, "O8": {"Vzz_1e21_V_per_m2": 8.46, "asymmetry": 0.31, "isotope": "17O", "quadrupole_coupling_size_MHz": 5.24, "highest_NQR_line_MHz": 1.54}}}, "ground_state": {"method": "r²SCAN", "program": "dft", "energy_above_hull_meV_per_atom": 0, "magnetic_order": "none"}, "notes_on_the_results": {"notes": ["Where the asymmetry is near 1, Vzz's sign and axis say little."]}, "run_times": {"this_property": ["r²SCAN single point with electric field gradients (52 atoms, 60 k-points): 25 s on 16 vCPUs (AMD EPYC)."]}}